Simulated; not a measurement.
{"formula": "LiB3O5", "space_group": "Pna2_1", "property": "relaxed structure and ground state", "method": {"name": "SCAN", "program": "VASP 6.6.1", "in_general": "The crystal is relaxed with density functional theory in VASP, a plane-wave PAW code, using SCAN, a meta-GGA functional, with spin. DFT starts from a learned potential's guess (PET-MAD or PET-OMat) where that lies near the starting structure, and from the starting structure too where the guess goes far. A few collinear magnetic orders are tried wherever a moment survives, and the relaxation keeps the starting symmetry unless such an order lowers it. All this is at 0 K, for perfectly ordered crystals, without zero-point energy, spin–orbit coupling, a Hubbard U or long-range dispersion forces. VASP gives the energies, forces and stresses, and our own optimiser moves the atoms and the cell, with the stress corrected for the finite cutoff."}, "values": {"volume_Å3_per_atom": 8.81, "density_g_per_cm3": 2.5, "formation_energy_eV_per_atom": -2.617, "band_gap_eV": 7.13, "least_direct_gap_eV": 7.13, "magnetic_order": "none"}, "structure": {"cell": {"a": 8.358, "b": 7.333, "c": 5.173}, "sites": [["Li", "4a", 0.0825, 0.0682, 0], ["B", "4a", 0.009, 0.6645, 0.1372], ["B", "4a", 0.1572, 0.7489, 0.7591], ["B", "4a", 0.1953, 0.4427, 0.941], ["O", "4a", 0.0582, 0.7986, 0.9631], ["O", "4a", 0.0857, 0.5034, 0.1421], ["O", "4a", 0.1169, 0.2944, 0.7935], ["O", "4a", 0.1594, 0.8742, 0.564], ["O", "4a", 0.2404, 0.5907, 0.7592]], "relaxed_in": "SCAN", "starting_structure": "a measured one from the Crystallography Open Database", "before_relaxation": {"space_group": "Pna2_1", "cell": {"a": 8.444, "b": 7.378, "c": 5.142}, "sites": [["Li", "4a", 0.0872, 0.0667, 0], ["B", "4a", 0.0097, 0.6643, 0.1448], ["B", "4a", 0.1571, 0.7485, 0.7651], ["B", "4a", 0.1943, 0.4432, 0.9481], ["O", "4a", 0.0581, 0.7978, 0.9694], ["O", "4a", 0.0865, 0.5044, 0.152], ["O", "4a", 0.1161, 0.2954, 0.8008], ["O", "4a", 0.1613, 0.8748, 0.5707], ["O", "4a", 0.2388, 0.5903, 0.7646]]}}, "measured": ["Measured at 293 K: a = 8.444 Å, b = 7.378 Å and c = 5.142 Å (Acta Crystallographica B, 1997; COD 2101954). The relaxed volume is 1.0% smaller. In the measured cell, the relaxed fractional coordinates put every atom within 0.06 Å of its measured place."], "notes_on_the_results": {"notes": ["Relaxed LiB₃O₅: space group Pna2_1, 36 atoms in the primitive cell, 8.81 Å³ per atom, 2.50 g/cm³", "Neighbours: Li has 5 O (4 at 1.99 to 2.09 and 1 at 2.74 Å) [1 more O at 2.84 Å]. B1 and B2 have 3 O at 1.34 to 1.39 Å. B3 has 4 O (2 at 1.46 and 2 at 1.48 Å). O1, O3 and O5 have 2 B at 1.35 to 1.48 Å (119 to 120° apart) and 1 Li at 1.99 to 2.00 Å. O2 has 2 B at 1.34 and 1.46 Å (124° apart). O4 has 2 B at 1.36 and 1.46 Å (124° apart) and 2 Li at 2.09 and 2.74 Å. The shortest Li–B distance is 2.72 Å and Li–Li 3.10 Å.", "Formation energy: −2.617 eV per atom, from bcc Li (space group Im-3m), α-rhombohedral B (space group R-3m) and O₂ molecules.", "Magnetism: no moments survive from a start with parallel spins.", "Band gap (SCAN): 7.13 eV, direct, at Γ."]}, "run_times": {"this_calculation": ["The learned potential PET-MAD, first guess at the structure, which DFT may not use (36 atoms): 16 s on 4 vCPUs (Intel Xeon).", "VASP, SCAN single point (36 atoms, 16 k-points, spin-polarised, light settings): 6.3 min on 4 vCPUs (Intel Xeon).", "VASP, SCAN single point (36 atoms, 60 k-points): 4.0 min on 16 vCPUs (Intel Xeon).", "The learned potential PET-OMat, finite-difference Hessian to precondition DFT's relaxation (36 atoms): 11 s on 4 vCPUs (Intel Xeon).", "VASP, SCAN relaxation (36 atoms, 16 k-points, 3 steps): 7.2 min on 16 vCPUs (AMD EPYC).", "VASP, SCAN single point with band energies (36 atoms, 36 k-points, bands at 73 k-points): 8.1 min on 16 vCPUs (AMD EPYC).", "Together these used 5.6 vCPU-hours."]}}